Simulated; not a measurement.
{"material": "amorphous Zn₆₈In₃₂ oxide", "nominal_atomic_percent": {"In": 14.81, "O": 53.7, "Zn": 31.48}, "how_its_cells_were_made": "The learned potential PET-MAD-S 1.6 cooled 6 melts of about 99 atoms (starting temperature 2700 to 3300 K) at 59 to 73 K/ps, with its pressure corrected to DFT's, to 45% of their starting temperature, and then to 300 K in a few ps. VASP, in r²SCAN+rVV10 without spin, then relaxed each glass's atoms and volume at 0 K. Springs kept the hot anions from pairing. So fast a quench leaves more disorder than a real glass has, and the composition may really crystallise or unmix.", "cell": "Number 3 of 6. One cell's values scatter about the glass's.", "atoms_in_the_cell": {"In": 14, "O": 52, "Zn": 31}, "structure": {"method": "A learned potential's quench, last relaxed in r²SCAN+rVV10 by our DFT code.", "cubic_cell_side_angstrom": 10.686, "positions_angstrom": {"In": [[2.51, 9.17, 2.66], [7.66, 8.59, 3.52], [7.3, 6.16, 6.61], [9.11, 0.27, 1.55], [4.06, 1.56, 4.34], [0.89, 4.28, 0.08], [4.81, 7.42, 8.28], [6.05, 3.49, 1.59], [3.12, 1.47, 0.57], [9.85, 3.95, 3.22], [2.21, 9.77, 8.06], [4.8, 7.02, 2.7], [7.78, 9.34, 7.08], [4.78, 9.46, 5.55]], "O": [[3.43, 6.27, 9.43], [9.23, 2.42, 8.72], [2.74, 0.94, 7.33], [1.28, 4.22, 3.56], [3.91, 8.23, 1.31], [0.13, 10.35, 7.52], [2.9, 2.14, 2.61], [1.25, 8.01, 8.69], [2.81, 10.22, 9.99], [8.01, 6.92, 4.78], [9.86, 4.61, 5.28], [8.8, 7.6, 7.63], [1.61, 2.44, 10.16], [7.72, 0.1, 8.49], [0.5, 0.44, 4.67], [3.44, 8.47, 6.88], [8.85, 7.12, 0.08], [4.39, 3.23, 0.37], [7.61, 1.64, 0.73], [9.66, 9.19, 2.77], [1.65, 0.09, 1.67], [8.47, 9.88, 5.16], [2.26, 5.3, 1.23], [9.77, 4.07, 1.02], [1.23, 8.05, 1.21], [5.86, 1.98, 3.22], [6.96, 6.9, 2.11], [6.12, 8.17, 6.73], [0.34, 5.25, 9.03], [4.9, 4.97, 2.73], [3.5, 3.39, 5.08], [9.8, 1.77, 2.91], [5.6, 8.53, 3.9], [7.15, 4.41, 0.03], [7.31, 9.71, 1.7], [5.32, 0.77, 5.95], [3.67, 3.52, 8.01], [6.21, 4.7, 5.4], [9.99, 10.29, 10.52], [2.53, 5.65, 6.46], [7.72, 4.06, 2.93], [5.88, 8.45, 9.72], [10.09, 6.22, 2.83], [0.75, 2.93, 6.81], [8.32, 4.92, 7.96], [3.32, 10.27, 4.23], [0.42, 7.86, 5.54], [8.28, 2.28, 5.75], [6.14, 2.36, 8.51], [2.75, 7.27, 3.66], [5.05, 0.51, 0.46], [5.6, 5.56, 7.85]], "Zn": [[6.92, 3.03, 4.61], [9.34, 6.26, 9.07], [6.21, 0.55, 2.0], [2.6, 7.03, 0.29], [10.05, 7.72, 1.5], [1.61, 4.11, 5.5], [1.96, 2.65, 8.28], [1.81, 6.16, 8.19], [4.51, 9.43, 10.59], [10.45, 9.35, 4.55], [7.67, 1.82, 7.47], [6.67, 4.23, 8.84], [2.35, 7.32, 5.56], [4.05, 4.43, 9.66], [9.25, 1.04, 4.73], [7.18, 8.12, 0.4], [3.16, 4.06, 2.88], [9.93, 6.46, 4.83], [8.29, 5.55, 1.2], [8.66, 3.03, 10.45], [1.36, 6.1, 2.81], [6.9, 5.6, 3.77], [4.55, 1.84, 7.42], [1.12, 1.38, 3.04], [1.07, 9.68, 0.09], [9.67, 3.74, 7.09], [10.55, 8.34, 7.41], [1.0, 1.07, 6.35], [6.51, 0.99, 9.87], [4.37, 4.58, 6.4], [9.73, 0.57, 8.91]]}}, "density": {"method": "The volume that VASP's r²SCAN+rVV10 gave after the learned potential's quench.", "known_error": "It was 4% from the measured density (root mean square) in 45 oxide glasses and dense films.", "g_per_cm3": 6.08}, "thermal_conductivity": {"method": "Calculated by the harmonic theory of Allen and Feldman, in r²SCAN+rVV10 without spin, by our plane-wave PAW DFT code. That relaxed the cell's atoms again at its volume, to 0.003 eV/Å, and found its force constants by perturbation theory, at 500 eV and Γ. They were interpolated to 4×4×4 wavevectors, with the long-ranged forces of the Born charges. A mode's diffusivity sums its couplings to the others by the heat flux, and we gave that sum's delta function a Gaussian's standard deviation of 0.96 meV, which is four spacings of the lower half of the modes. The modes have Bose–Einstein statistics, and the structure is frozen at every temperature. Anharmonicity, the long free paths of sound waves, any electrons' heat and a film's interfaces are left out.", "known_error": "It usually reads low, and it failed its check on films. For about 55 bulk oxide glasses at room temperature, it gave a median 0.8 of the measured value, and 0.65 to 1.1 for eight in ten. About a quarter of those were measured as diffusivities, which we multiplied by our own heat capacities. For 19 oxide and nitride films the median was 0.8 too, but that range was 0.5 to 1.6, and it predicted the changes between one laboratory's films no better than assuming none. In–Zn and In–Ga–Zn oxides read 0.45 to 0.75, and no oxide of Hf or Zr could be checked. Other temperatures are nearly unchecked, and the cold values can be much lower still, as Si₃N₄'s was at 100 K.", "cautions": ["Some of these results are doubtful; see the notes after them."], "at_300_k_w_per_m_k": 0.77, "along_x_y_and_z_at_300_k_w_per_m_k": [0.785, 0.777, 0.746], "by_temperature_w_per_m_k": {"100 K": 0.463, "150 K": 0.59, "200 K": 0.674, "250 K": 0.731, "300 K": 0.77, "400 K": 0.816, "500 K": 0.84, "600 K": 0.855}, "notes_on_the_results": {"cautions": ["In this cell, some interpolated modes away from Γ are imaginary, and are left out."]}}, "dielectric_response": {"method": "Perturbation theory in r²SCAN+rVV10 by our DFT code, on a shifted 2×2×2 mesh, with the ions' part from the harmonic modes at Γ. One soft mode can dominate that part in a cell.", "known_error": "These weren't themselves checked against measurements. In 356 oxide cells both constants were a median 2% above those of a method in VASP, whose static constant erred by about 25% against measured oxides. That one was 1.6 to 1.8 times too high for five of nine films with much La or Zr, and only 0.4 to 0.6 of the four highest measured constants, those of Nb₂O₅, SrTa₂O₆, LaLuO₃ and a bismuth borate.", "electronic_dielectric_constant": 4.58, "static_dielectric_constant": 18.8, "mean_born_charges_e": {"In": 3.15, "O": -2.11, "Zn": 2.11}}, "run_times": ["r²SCAN+rVV10 relaxation, perturbation theory with a field and Allen–Feldman sums in our DFT code (97 atoms): 761 s on 16 vCPUs (AMD EPYC)."]}